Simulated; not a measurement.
{"formula": "ScTaO4", "space_group": "C2/c", "property": "orbital make-up of the electronic states", "method": {"name": "r²SCAN, with Löwdin's projections of the states", "program": "our DFT code", "known_error": "In our tests on 61 crystals, our DFT code and VASP agreed within 0.05 eV on a centre and 1 point on a share nine times in ten, but another choice of orbitals often changes a share by 10 to 60% of itself, and typically moves a centre by 0.1 eV, or by 0.3 for an early metal's d and 0.7 for a metal's p."}, "notes": ["Our DFT code projects the states on free atoms' orbitals, made orthogonal by Löwdin's method, and our own script averages over energy, so counts and shares are approximate.", "A shell's centre is the mean energy of the middle 80% of its filled states, over all its element's atoms, and its marks are the means around their 10% and 90% points. Its count includes its share of the bonds, so a formally empty shell has one too.", "What a shell has below the lowest energy that is counted, as in the 2s bands of N, O and F, is left out, so its count can be short.", "Energies are from the valence-band top, and states are counted down to −12 eV. A shell may have gaps between its marks, so its centre is a mean and needn't be a level. Weight in a distant band can pull a mark far out, and the centre too.", "The shares of the highest filled and the lowest empty state are means over any states that are degenerate with them. Those within 0.3 eV can differ, since a flatter band nearby can outweigh that state.", "The rest of the states lies in shells that aren't named, such as most elements' outer s, or in no orbital, as between the atoms. Most metals' empty p shells aren't projected on, so their neighbours' counts and shares take in part of that weight.", "The d shell of Sc is wide enough to take in part of the neighbours' states, so its weight in the filled states can be too high.", "These states are calculated without spin–orbit coupling, which would split Ta 5d.", "The remaining notes are on the crystal's structure and ground state.", "In a wide-gap oxide of Ti, V, Nb, Ta, Mo or W, the gap in r²SCAN is typically 0 to 15% below the measured edge of absorption, by our tests."], "structure": {"cell": {"a": 6.764, "b": 10.605, "c": 4.931, "beta": 131.73}, "sites": [["Sc", "4e", 0, 0.1337, 0.25], ["Ta", "4e", 0, 0.6047, 0.25], ["O", "8f", 0.1758, 0.2876, 0.67], ["O", "8f", 0.2486, 0.4665, 0.2367]], "relaxed_in": "r²SCAN", "starting_structure": "a calculated one from the Alexandria database"}, "values": {"filled_shells": {"Sc 3d": {"electrons_per_atom": 1.1, "centre_eV": -2.77, "lower_mark_eV": -4.6, "upper_mark_eV": -0.8}, "Ta 5d": {"electrons_per_atom": 2.3, "centre_eV": -3.66, "lower_mark_eV": -4.9, "upper_mark_eV": -1.6}, "O 2p": {"electrons_per_atom": 4.9, "centre_eV": -2.33, "lower_mark_eV": -4.5, "upper_mark_eV": -0.5}}, "shares_within_0.3_eV_of_the_valence_band_top_percent": {"O 2p": 95, "Sc 3d": 2, "Ta 5d": 1, "the rest": 2}, "shares_within_0.3_eV_of_the_conduction_band_bottom_percent": {"Ta 5d": 58, "Sc 3d": 31, "O 2p": 9, "the rest": 3}, "shares_of_the_highest_filled_state_percent": {"O 2p": 97, "Sc 3d": 2, "the rest": 2}, "shares_of_the_lowest_empty_state_percent": {"Ta 5d": 60, "Sc 3d": 32, "O 2p": 6, "the rest": 2}}, "ground_state": {"method": "r²SCAN", "program": "our DFT code", "energy_above_hull_meV_per_atom": 52, "magnetic_order": "none"}, "notes_on_the_results": {"notes": ["The remaining notes are on the crystal's structure and ground state.", "The crystal lies 52 meV per atom above another structure of this formula, one from the Materials Project in space group P2/c."]}, "run_times": {"this_property": ["Our DFT code, r²SCAN single point with density of states (12 atoms, 6×6×6 k-mesh, 13×13×13 k-mesh for the density of states): 25 s on 16 vCPUs (AMD EPYC)."]}}